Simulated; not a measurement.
{"title": "Selective deposition: MoO₂Cl₂ [dichlorodioxomolybdenum] on a layer of the inhibitor butanal on hydroxylated monoclinic ZrO₂(-111), with 4.5 bridging OH per nm²", "layer": {"each_molecule_binds_by": "butanal + H* → C₄H₉O*", "molecules_in_the_full_cell": 4, "molecules_per_nm2": 3.0, "note": "The layer is taken as given here, whether or not it would form and last at a process's temperature."}, "notation": "A star marks what is bound to the surface, and an inhibitor's group is written as its formula in square brackets.", "series": [{"series": "Selective deposition: MoO₂Cl₂ [dichlorodioxomolybdenum] on a layer of butanal on each surface", "what_changes": "the surface"}, {"series": "Selective deposition: each precursor on a layer of butanal on hydroxylated monoclinic ZrO₂(-111), with 4.5 bridging OH per nm²", "what_changes": "the precursor"}, {"series": "Selective deposition: MoO₂Cl₂ [dichlorodioxomolybdenum] on a layer of each inhibitor on hydroxylated monoclinic ZrO₂(-111), with 4.5 bridging OH per nm²", "what_changes": "the inhibitor"}], "method": {"slab": "The slab was cut from the bulk crystal, with 3 trilayers, of which the lowest is held. Water was split on it, at places that were sought with the learned potential PET-MAD and ranked in r²SCAN+rVV10. Its back has the same ending, which is held too. Learned potentials proposed the layer's packing. For this record DFT relaxed all but the 45 held atoms of the slab's 178 (Zr₃₆C₁₆H₄₄O₈₂), in a periodic cell of 11.97 by 12.18 Å at 114° (1.33 nm²) that is 27.5 Å high. Those atoms and that height are the full layer's.", "dft": "Plane-wave PAW DFT, with a cutoff of 540 eV (around which the plane waves fade out), the Γ point alone, Gaussian smearing of 0.01 eV and a dipole correction. Each gas is one molecule in a box, at the same cutoff. Structures were converged on r²SCAN+rVV10's own forces, to 0.05 eV/Å, or at worst 0.1, unless a doubt says otherwise, by our optimiser, in which a learned potential only chooses the next point. Each energy is then a single point with a search for lower electronic states, magnetic ones included. The values in HSE06-D3(BJ), optB88-vdW, rev-vdW-DF2 and ωB97M-V are such single points on r²SCAN+rVV10's structures, and not those methods' own minima or saddles.", "search": "The structures were proposed by the potential PET-MAD (PET-MAD-S 1.6, learned from r²SCAN without spin), with D3(BJ) added. For binding, the whole precursor was dropped on the layer from up to 32 starts, and the lowest were briefly annealed with the layer. A reaction's own start counts as bound too, unless the potential's way in to it has a hump that would hinder it. A lower start behind such a hump is noted, or listed as a reaction if it binds by over 1.8 eV. Each search's energies count from the lowest, in DFT, of a few forms of the layer alone, among them any lower one that it had itself made. These reactions were searched, unless a note says otherwise: the sort that is fastest on the clean face and up to two others, at the roomiest places that the layer leaves, and the likeliest of a few sorts of attack on the inhibitor. For each, the precursor was lowered into the layer from up to 32 starts, held with its bonds half made, and annealed. The lowest structures were climbed to saddles, or scanned along those bonds. Where the top was low, the precursor was also drawn back out by stages, to look for a higher point on its way in. DFT then converged the best path's top and its products, but didn't follow the path between them. A saddle has a negative curvature in DFT along the reacting bonds, and may have soft unstable motions besides. Where none was reached, the top is a structure that springs held, without the springs' energy, which can lie above or below the true saddle. Where the way in has a top too, the values are for the one whose free energy at 500 K is estimated to be higher, and each rate takes whichever is higher by its own method and temperature. A second learned potential also annealed some of the best structures, and its structure is used where DFT found that clearly lower. A lower pose or path, or another reaction altogether, may exist.", "warnings": "The optimiser's points go through the program's interface for dynamics, which can warn of a trajectory's energy whenever the search jumps to an unrelated structure. A real change of electronic state at a given structure shows against its single point, and is then listed as a doubt.", "states": "All of these are r²SCAN+rVV10's, unless a key names another method. An atom's number is its place in the cell, and a bonded neighbour is any atom within about 1.3 times the sum of the covalent radii, which at a saddle can be a mere contact. Energies count from the surface before the step, with any arriving gas far away. A slab's gap and edges are those of the whole thin slab at its k-points, surface states and underside included, so they aren't the material's own. The dipole is the whole cell's, and is positive where its positive end is on top. The room above a site is the mean distance to the inhibitors' nearest heavy atom from points 1.5, 3 and 4.5 Å above it, each counted up to 6 Å. Positions are those of the precursor and the atoms that hold it, with the vacuum along +z.", "rates": "Rates are by transition-state theory, from each named method's energies on r²SCAN+rVV10's structures, with a value for each temperature. The spread is the range of the methods' logarithms. rev-vdW-DF2 and optB88-vdW are close kin, so their agreement shows little. Gases are ideal, with their translation, rigid rotation, symmetry number and spin. Calculated vibrations are r²SCAN+rVV10's harmonic ones, of the whole molecule and of the surface's light atoms that it engages. A small imaginary one counts as real, and any under 50 cm⁻¹ is raised to that. Vibrations from the clean face are r²SCAN+rVV10's harmonic ones for the same sort of state without the inhibitor, so they leave out any entropy that crowding takes. Estimated vibrations come from a rule of ours, which turns a gas's rigid motions into soft vibrations and is fitted to calculated ones, so their prefactors are only typical ones. On 919 calculated states, most of them outside that fit, it misses the free energy's thermal part by 12% on average (about 13-fold in a rate at 280 °C), and by far more with bulky ligands, so it's shifted to match a like calculated state where there is one. Every site is taken to cover 0.2 nm², to match the calculated one, to ignore its neighbours and to trap each molecule that strikes it while it's empty. Desorption follows from that by detailed balance. “At once” marks a constant over kT/h, about 10¹³ s⁻¹, where this theory fails and no spread is given. A reaction's rate is how fast an unreacted site is converted for good, if that were its only reaction. A product can fall back until its by-product leaves, or until a further step uses it up, which is assumed to take a second. Only the time that a site spends unreacted is counted, so a rate can exceed that step's. The rate includes the wait for a molecule, so it can't exceed the collisions, and methods that all reach that limit may still differ on the barrier. Tunnelling, other conformers and a weakly bound molecule's free gliding are left out, so the spread isn't the whole error. These are single steps on an ideal face, and not rates of growth."}, "known_errors": ["This method's transition states missed our check against measurements: r²SCAN+rVV10 put 18 of 19, mostly of small molecules on silicon and metals, lower against the gas than experiments do, and was off by 0.38 eV on average (76% of their mean size, or 3.7 decades in a rate at 250 °C), and rev-vdW-DF2 by 0.30 eV (59%). A second check judged r²SCAN+rVV10's mean errors by pass marks that we fixed beforehand. Its measurements are mostly of small molecules, and its desorptions mostly of weakly bound ones, near 200 K. The 55 free-energy barriers to desorption from metals were 22% off, mostly too high, which passes, but is no better than guessing one value for all (rev-vdW-DF2 was 30% off, mostly too low, and misses). Without Au and Ag r²SCAN+rVV10's error is 32%, which would miss. The 31 on bare oxides and graphite were 18% off, which passes (rev-vdW-DF2 was 29% off, and misses). The 20 prefactors of desorption were 1.5 decades off, mostly too high, which only just passes, but is no better than guessing one value for all. The 16 free-energy barriers to a first reaction on metals were 26% off, mostly too low, which misses (rev-vdW-DF2 was 26% off, mostly too low, and misses). The 14 free-energy barriers to a layer's decomposition on metals were 51% off, mostly too high, which misses, and is no better than guessing one value for all (rev-vdW-DF2 was 50% off, and misses). The worst was four times too high, in a perfect layer that left its fragments no free site, and 3 more layers gave no value. The 10 chances that a precursor reacts at a collision were 4.2 decades off, too high in 8, which misses, and is no better than guessing one value for all (rev-vdW-DF2 was 4.0 decades off, too high in 8, and misses). About half of those references are our estimates from the dose that saturates a face, whereas the calculation is for its best site. The 12 chances that H₂ or CH₄ reacts at a collision with a metal were 1.6 decades off, too high in 12, which passes (rev-vdW-DF2 was 1.0 decades off, too high in 10, and passes). The 43 full layers' densities were 27% off, which misses. On metals the outcome was right for 42 of 43 molecules that react on heating, and 18 of 27 that leave whole, which misses. Another 5 of its slowest cases hadn't ended. No rate was checked for a precursor of Mo, Ru or Hf, on a native oxide, or for any precursor on a layer.", "The layer is one packing in a small periodic cell, on an ideal slab, and a missing molecule repeats in every cell. A real layer has a range of gaps, and boundaries and dirt, and can spread aside to make room. A co-reactant can also change it, as by hydrolysing a silane's remaining ligands. So these numbers don't say whether a real film grows. No barrier in a layer has been checked against a measurement.", "Forty cases on layers were searched again, from another seed and with twice the effort. In r²SCAN+rVV10, 76 bound states moved by 0.06 eV on average (5% of the binding), and three were lower by 0.2 to 0.9 eV. 126 reactions' tops moved by 0.15 eV (13% of their mean distance from the gas's level): 12 were lower by 0.2 to 1.3 eV, and 14 higher by 0.2 to 1.0. So the fastest rate at 250 °C moved over a hundredfold on 17 of 75 faces. Both searches share their potentials and their rules for sites, and can miss the same path.", "Outside the rates, energies are electronic ones, extrapolated to no smearing, with no zero-point, thermal or entropy terms and no spin–orbit coupling. They hold for this slab and coverage, and the slab's size wasn't varied for this case.", "These are calculated steps on ideal slabs, and no forecast of whether or where a film grows, even where the methods agree. A rule that we built on such steps called 22 of 50 published cases of selective deposition rightly (44%), where always saying “no selectivity” gets 25."], "on_the_full_layer": {"doubts": ["Some of these results are doubtful; see the notes after them."], "the_layer_alone": {"room_above_the_roomiest_site_Å": 2.9, "gap_eV": {"r²SCAN+rVV10": 4.3, "HSE06-D3(BJ)": 5.44}, "band_edges_from_the_vacuum_eV": {"r²SCAN+rVV10": {"highest_filled": -5.8, "lowest_empty": -1.5}, "HSE06-D3(BJ)": {"highest_filled": -6.55, "lowest_empty": -1.11}}, "dipole_e_Å": 0.44}, "binding": {"doubts": ["Some of these results are doubtful; see the notes after them."], "value": {"quantity": "adsorption energy of the whole precursor, which is negative where it binds", "eV": {"r²SCAN+rVV10": -1.43, "HSE06-D3(BJ)": -1.44, "optB88-vdW": -1.3, "rev-vdW-DF2": -1.07, "ωB97M-V": -1.42}, "agreement": "The slab's 5 methods with dispersion agree on the sign, and span 0.37 eV, or 26% of r²SCAN+rVV10's value."}, "held_by": "bonding of its Mo to the face's O, bonding of its O to the face's Zr, bonding of its Mo to an inhibitor's O, hydrogen bonding of its Cl to an inhibitor's H and hydrogen bonding of its O to the face's H", "shortest_distances_Å": {"its Mo to an inhibitor's O": 2.52, "its O to the face's Zr": 2.19, "its Mo to the face's O": 1.91}, "height_of_its_Mo_above_the_undisturbed_layer's_highest_heavy_atom_Å": -2.6, "bader_charge_of_the_bound_molecule_e": -0.34, "notes": ["HSE06-D3(BJ)'s values are less sure, since the program warned of the bound precursor (dispersion reference change)."], "notes_on_the_results": {"doubts": ["The whole precursor also has a lower state between the inhibitors. In r²SCAN+rVV10 it lies at -1.77 eV from the gas, and a held structure on that way in at -0.43. The rates don't wait in it, and so may be too high where it's cool."]}}, "reactions": [{"sort": "exchange of its Cl with the face's O–H", "equation": "O–H* + MoO₂Cl₂ → O–MoO₂Cl* + HCl"}, {"sort": "an attack at the inhibitor's own O–H", "equation": "[C₄H₈O]H* + MoO₂Cl₂ → [C₄H₈O]MoO₂Cl* + HCl", "outcome": "DFT converged a saddle, which in the learned potential leads from the whole precursor to the products. On the way in between the inhibitors, the potential found no hump that lay above both its own top of the reaction and a level 1.1 eV under the gas.", "values": [{"quantity": "energy of the saddle, from the layer and the gas apart", "eV": {"r²SCAN+rVV10": -1.15, "HSE06-D3(BJ)": -1.1, "optB88-vdW": -1.03, "rev-vdW-DF2": -0.81, "ωB97M-V": -1.07}, "agreement": "The slab's 5 methods with dispersion agree on the sign, and span 0.34 eV, or 30% of r²SCAN+rVV10's value."}, {"quantity": "barrier, from the bound precursor to the saddle", "eV": {"r²SCAN+rVV10": 0.28, "HSE06-D3(BJ)": 0.34, "optB88-vdW": 0.27, "rev-vdW-DF2": 0.26, "ωB97M-V": 0.35}, "agreement": "The slab's 5 methods with dispersion span 0.09 eV, or 32% of r²SCAN+rVV10's value."}, {"quantity": "reaction energy with all the products on the surface, from the layer and the gas apart", "eV": {"r²SCAN+rVV10": -1.66, "HSE06-D3(BJ)": -1.78, "optB88-vdW": -1.64, "rev-vdW-DF2": -1.4, "ωB97M-V": -1.69}, "agreement": "The slab's 5 methods with dispersion agree on the sign, and span 0.38 eV, or 23% of r²SCAN+rVV10's value."}, {"quantity": "reaction energy with its last product in the gas, from the layer and the gas apart", "eV": {"r²SCAN+rVV10": -1.32, "HSE06-D3(BJ)": -1.4, "optB88-vdW": -1.23, "rev-vdW-DF2": -1.07, "ωB97M-V": -1.39}, "agreement": "The slab's 5 methods with dispersion agree on the sign, and span 0.33 eV, or 25% of r²SCAN+rVV10's value."}], "notes": ["HSE06-D3(BJ)'s values are less sure, since the program warned of the reaction's top (dispersion reference change)."], "states": [{"state": "the reaction's top", "energy_eV": -1.15, "lengths_Å": {"H165–Cl182": 1.56, "Mo179–O170": 2.25, "O170–H165": 1.19, "Mo179–Cl182": 3.09}, "height_of_its_Mo_above_the_undisturbed_layer's_highest_heavy_atom_Å": -2.6, "bonded_neighbours_Å": {"H165": "O170 1.19, Cl182 1.56", "O170": "H165 1.19, C169 1.50, Mo179 2.25, Zr103 2.26", "Mo179": "O180 1.69, O181 1.73, O114 1.93, O170 2.25, Cl183 2.32", "Cl182": "H165 1.56"}, "bader_charges_e": {"H165": 0.54, "O170": -1.18, "Mo179": 2.64, "Cl182": -0.62}, "gap_eV": {"r²SCAN+rVV10": 1.82, "HSE06-D3(BJ)": 2.83}, "dipole_e_Å": -0.33}, {"state": "the products on the surface", "energy_eV": -1.66, "lengths_Å": {"H165–Cl182": 1.3, "Mo179–O170": 2.01, "O170–H165": 4.88, "Mo179–Cl182": 4.74}, "height_of_its_Mo_above_the_undisturbed_layer's_highest_heavy_atom_Å": -2.7, "bonded_neighbours_Å": {"H165": "Cl182 1.30", "O170": "C169 1.48, Mo179 2.01, Zr103 2.20", "Mo179": "O180 1.71, O181 1.73, O114 1.95, O170 2.01, Cl183 2.34", "Cl182": "H165 1.30"}, "bader_charges_e": {"H165": 0.37, "O170": -1.15, "Mo179": 2.69, "Cl182": -0.39}, "gap_eV": {"r²SCAN+rVV10": 1.94, "HSE06-D3(BJ)": 2.96}, "dipole_e_Å": -0.24}, {"state": "the surface without what leaves", "energy_eV": -1.32, "lengths_Å": {"Mo179–O170": 2.01}, "height_of_its_Mo_above_the_undisturbed_layer's_highest_heavy_atom_Å": -2.7, "bonded_neighbours_Å": {"O170": "C169 1.47, Mo179 2.01, Zr103 2.20"}, "bader_charges_e": {"O170": -1.16, "Mo179": 2.68}, "gap_eV": {"r²SCAN+rVV10": 1.98, "HSE06-D3(BJ)": 3.01}, "dipole_e_Å": -0.04}], "positions_Å": {"the reaction's top": "Zr102 -1.02 7.09 14.40; Zr103 -1.25 3.50 14.68; O114 -2.47 5.32 15.52; H165 -1.83 3.31 17.79; C169 0.26 3.03 17.02; O170 -1.08 3.67 16.93; Mo179 -1.83 5.77 17.29; O180 -3.22 6.51 17.89; O181 -0.87 7.07 16.66; Cl182 -2.83 3.39 18.98; Cl183 -0.48 5.59 19.17"}}], "not_searched": ["The clean face's reaction O–H* + MoO₂Cl₂ → O–MoOCl₂(OH)* wasn't searched here.", "The clean face's reaction MoO₂Cl₂ → MoO₂Cl* + Cl* wasn't searched here."], "rates": {"celsius": [250, 400, 550], "gas_pressure_Pa": 10, "log10_collisions_with_a_site_per_second": [4.2, 4.2, 4.1], "the_whole_molecule": {"vibrations": "estimated", "entropy_of_adsorption_J_per_mol_K_at_400_C_and_1_bar": -204, "desorption": {"log10_prefactor_per_second_at_400_C": 18.6, "arrhenius_activation_energy_eV_at_400_C": {"r²SCAN+rVV10": 1.42, "rev-vdW-DF2": 1.06, "optB88-vdW": 1.29, "HSE06-D3(BJ)": 1.43, "ωB97M-V": 1.41}, "log10_rate_constant_per_second": {"r²SCAN+rVV10": [4.9, 7.9, 9.9], "rev-vdW-DF2": [8.4, 10.7, 12.1], "optB88-vdW": [6.1, 8.9, 10.7], "HSE06-D3(BJ)": [4.8, 7.9, 9.8], "ωB97M-V": [5.0, 8.0, 9.9], "spread": [3.6, 2.8, 2.3]}}, "log10_share_of_sites_taken_if_it_did_not_react": {"r²SCAN+rVV10": [-0.7, -3.8, -5.7], "rev-vdW-DF2": [-4.2, -6.5, -8.0], "optB88-vdW": [-1.9, -4.7, -6.5], "HSE06-D3(BJ)": [-0.7, -3.7, -5.7], "ωB97M-V": [-0.8, -3.9, -5.8], "spread": [3.5, 2.8, 2.3]}}, "reactions": [{"equation": "O–H* + MoO₂Cl₂ → O–MoO₂Cl* + HCl"}, {"equation": "[C₄H₈O]H* + MoO₂Cl₂ → [C₄H₈O]MoO₂Cl* + HCl, where the inhibitor's group is in square brackets", "vibrations": "calculated and estimated", "over_its_transition_state_from_the_bound_molecule": {"log10_prefactor_per_second_at_400_C": 13.2, "arrhenius_activation_energy_eV_at_400_C": {"r²SCAN+rVV10": 0.29, "rev-vdW-DF2": 0.26, "optB88-vdW": 0.28, "HSE06-D3(BJ)": 0.34, "ωB97M-V": 0.35}, "log10_rate_constant_per_second": {"r²SCAN+rVV10": [10.5, 11.1, 11.5], "rev-vdW-DF2": [10.7, 11.2, 11.6], "optB88-vdW": [10.5, 11.1, 11.5], "HSE06-D3(BJ)": [10.0, 10.7, 11.1], "ωB97M-V": [9.9, 10.6, 11.1], "spread": [0.8, 0.6, 0.5]}}, "log10_reverse_rate_constant_per_second": {"r²SCAN+rVV10": [7.8, 9.0, 9.8], "rev-vdW-DF2": [7.0, 8.4, 9.3], "optB88-vdW": [6.8, 8.3, 9.2], "HSE06-D3(BJ)": [6.3, 7.8, 8.8], "ωB97M-V": [6.8, 8.2, 9.1], "spread": [1.5, 1.2, 1.0]}, "desorption_of_its_by_product": {"log10_rate_constant_per_second": {"r²SCAN+rVV10": [12.9, "at once", "at once"], "rev-vdW-DF2": ["at once", "at once", "at once"], "optB88-vdW": [12.3, "at once", "at once"], "HSE06-D3(BJ)": [12.7, "at once", "at once"], "ωB97M-V": ["at once", "at once", "at once"]}}, "log10_chance_that_a_colliding_molecule_reacts_before_it_leaves": {"r²SCAN+rVV10": [0.0, 0.0, 0.0], "rev-vdW-DF2": [0.0, -0.1, -0.6], "optB88-vdW": [0.0, 0.0, -0.1], "HSE06-D3(BJ)": [0.0, 0.0, 0.0], "ωB97M-V": [0.0, 0.0, 0.0], "spread": [0.0, 0.1, 0.6]}, "log10_rate_per_site_per_second_if_it_were_the_only_reaction": {"r²SCAN+rVV10": [4.2, 4.2, 4.1], "rev-vdW-DF2": [4.2, 4.1, 3.5], "optB88-vdW": [4.2, 4.2, 4.1], "HSE06-D3(BJ)": [4.2, 4.2, 4.1], "ωB97M-V": [4.2, 4.2, 4.1], "spread": [0.0, 0.1, 0.6]}}]}, "notes_on_the_results": {"doubts": ["D3's coefficients for Mo switch near these structures, by a step of about 0.14 eV for each such atom, so HSE06-D3(BJ)'s values are less sure."]}}, "on_the_layer_with_one_molecule_missing": {"doubts": ["Some of these results are doubtful; see the notes after them."], "the_layer_alone": {"room_above_the_roomiest_site_Å": 3.8, "gap_eV": {"r²SCAN+rVV10": 4.22, "HSE06-D3(BJ)": 5.32}, "band_edges_from_the_vacuum_eV": {"r²SCAN+rVV10": {"highest_filled": -5.86, "lowest_empty": -1.64}, "HSE06-D3(BJ)": {"highest_filled": -6.58, "lowest_empty": -1.25}}, "dipole_e_Å": 0.34}, "binding": {"value": {"quantity": "adsorption energy of the whole precursor, which is negative where it binds", "eV": {"r²SCAN+rVV10": -2.22, "HSE06-D3(BJ)": -2.51, "optB88-vdW": -2.1, "rev-vdW-DF2": -1.88}, "agreement": "The slab's 4 methods with dispersion agree on the sign, and span 0.63 eV, or 28% of r²SCAN+rVV10's value."}, "held_by": "bonding of its Mo to the face's O, bonding of its O to the face's Zr, bonding of its Cl to the face's Zr, hydrogen bonding of its O to the face's H and hydrogen bonding of its O to an inhibitor's H", "shortest_distances_Å": {"its Cl to the face's Zr": 2.75, "its O to the face's Zr": 2.34, "its Mo to the face's O": 1.92}, "height_of_its_Mo_above_the_undisturbed_layer's_highest_heavy_atom_Å": -2.0, "bader_charge_of_the_bound_molecule_e": -0.32}, "reactions": [{"sort": "exchange of its Cl with the face's O–H", "equation": "O–H* + MoO₂Cl₂ → O–MoO₂Cl* + HCl, where the product has changes beyond this equation (1 more Cl parted from the Mo)"}, {"sort": "an attack at the inhibitor's own O–H", "equation": "[C₄H₈O]H* + MoO₂Cl₂ → [C₄H₈O]MoOCl₂(OH)*"}], "not_searched": ["The clean face's reaction O–H* + MoO₂Cl₂ → O–MoOCl₂(OH)* wasn't searched here.", "The clean face's reaction MoO₂Cl₂ → MoO₂Cl* + Cl* wasn't searched here."], "rates": {"celsius": [250, 400, 550], "gas_pressure_Pa": 10, "log10_collisions_with_a_site_per_second": [4.2, 4.2, 4.1], "the_whole_molecule": {"vibrations": "estimated", "entropy_of_adsorption_J_per_mol_K_at_400_C_and_1_bar": -205, "desorption": {"log10_prefactor_per_second_at_400_C": 18.7, "arrhenius_activation_energy_eV_at_400_C": {"r²SCAN+rVV10": 2.16, "rev-vdW-DF2": 1.81, "optB88-vdW": 2.03, "HSE06-D3(BJ)": 2.44}, "log10_rate_constant_per_second": {"r²SCAN+rVV10": [-2.1, 2.5, 5.5], "rev-vdW-DF2": [1.2, 5.1, 7.6], "optB88-vdW": [-0.9, 3.5, 6.2], "HSE06-D3(BJ)": [-4.8, 0.4, 3.7], "spread": [6.0, 4.7, 3.9]}}, "log10_share_of_sites_taken_if_it_did_not_react": {"r²SCAN+rVV10": [0.0, 0.0, -1.4], "rev-vdW-DF2": [0.0, -1.0, -3.5], "optB88-vdW": [0.0, -0.1, -2.1], "HSE06-D3(BJ)": [0.0, 0.0, -0.2], "spread": [0.0, 1.0, 3.3]}}, "reactions": [{"equation": "O–H* + MoO₂Cl₂ → O–MoO₂Cl* + HCl, where the product has changes beyond this equation (1 more Cl parted from the Mo)"}, {"equation": "[C₄H₈O]H* + MoO₂Cl₂ → [C₄H₈O]MoOCl₂(OH)*, where the inhibitor's group is in square brackets", "note": "By r²SCAN+rVV10 at 250 °C its product mostly falls back, so its rate rests on the assumed further step, and would be higher if that is quicker.", "vibrations": "estimated", "over_its_transition_state_from_the_bound_molecule": {"log10_prefactor_per_second_at_400_C": 13.2, "log10_rate_constant_per_second": {"r²SCAN+rVV10": [-8.7, -3.8, -0.7], "rev-vdW-DF2": [-7.3, -2.7, 0.2], "optB88-vdW": [-7.5, -2.9, 0.0], "HSE06-D3(BJ)": [-10.7, -5.4, -2.0], "spread": [3.4, 2.7, 2.2]}}, "log10_rate_per_site_per_second_if_it_were_the_only_reaction": {"r²SCAN+rVV10": [-19.5, -15.2, -13.8], "rev-vdW-DF2": [-18.6, -15.5, -15.3], "optB88-vdW": [-18.7, -14.6, -14.0], "HSE06-D3(BJ)": [-23.1, -17.9, -14.8], "spread": [4.5, 3.3, 1.5]}}]}, "notes_on_the_results": {"doubts": ["D3's coefficients for Mo switch near these structures, by a step of about 0.12 eV for each such atom, so HSE06-D3(BJ)'s values are less sure."]}}, "notes_on_the_results": {"doubts": ["Every OH bridges two Zr, whereas half of those on the like face of HfO₂ are terminal, so the two differ in their sites as well as their cation."]}, "run_times": ["annealing of the layer with the learned potential PET-MAD and D3(BJ), 2 runs (165 to 178 atoms): 391 to 749 s each on 16 vCPUs (AMD EPYC, Intel Xeon).", "search for the precursor's poses on the layer with the learned potential PET-MAD and D3(BJ), 2 runs (170 to 183 atoms): 880 to 974 s each on 16 vCPUs (AMD EPYC).", "search for the precursor's reaction in the layer with the learned potential PET-MAD and D3(BJ), 4 runs (170 to 183 atoms): 2,757 to 4,783 s each on 16 vCPUs (AMD EPYC, Intel Xeon).", "r²SCAN+rVV10 relaxation of a molecule in the DFT code, with the learned potential PET-MAD choosing the steps, 2 runs (2 to 5 atoms): 15 to 22 s each on 8 vCPUs (AMD EPYC).", "r²SCAN+rVV10 single point of a molecule in the DFT code, with a search for lower electronic states, 2 runs (2 to 5 atoms): 16 to 33 s each on 8 vCPUs (AMD EPYC).", "r²SCAN+rVV10 relaxation, with the learned potential PET-MAD choosing the steps, 18 runs (165 to 183 atoms): 33 to 400 s each on 16 vCPUs (AMD EPYC, Intel Xeon).", "anneals by molecular dynamics, and relaxations with a learned potential, and not DFT, 7 runs (170 to 183 atoms): 151 to 209 s each on one shared H100.", "r²SCAN+rVV10 single point, with a search for lower electronic states, 15 runs (165 to 183 atoms): 93 to 479 s each on 16 vCPUs (AMD EPYC, Intel Xeon).", "r²SCAN+rVV10 held relaxation, with the learned potential PET-MAD choosing the steps, 6 runs (170 to 183 atoms): 50 to 161 s each on 16 vCPUs (AMD EPYC, Intel Xeon).", "r²SCAN+rVV10 search for a saddle in the DFT code, with the learned potential PET-MAD choosing the steps, 3 runs (170 to 183 atoms): 239 to 473 s each on 16 vCPUs (AMD EPYC, Intel Xeon).", "rev-vdW-DF2 single point, with a search for lower electronic states, 2 runs (165 to 178 atoms): 160 to 163 s each on 16 vCPUs (Intel Xeon).", "optB88-vdW single point, with a search for lower electronic states, 2 runs (165 to 178 atoms): 48 to 134 s each on 16 vCPUs (AMD EPYC, Intel Xeon).", "HSE06-D3(BJ) single point, with a search for lower electronic states, 2 runs (165 to 178 atoms): 414 to 889 s each on 16 vCPUs (AMD EPYC, Intel Xeon).", "ωB97M-V single point, with a search for lower electronic states (178 atoms): 1,406 s on 16 vCPUs (AMD EPYC).", "rev-vdW-DF2 single point of a molecule in the DFT code, with a search for lower electronic states, 2 runs (2 to 5 atoms): 15 to 16 s each on 8 vCPUs (AMD EPYC).", "optB88-vdW single point of a molecule in the DFT code, with a search for lower electronic states, 2 runs (2 to 5 atoms): 11 to 15 s each on 8 vCPUs (AMD EPYC).", "HSE06-D3(BJ) single point of a molecule in the DFT code, with a search for lower electronic states, 2 runs (2 to 5 atoms): 14 to 23 s each on 8 vCPUs (AMD EPYC).", "ωB97M-V single point of a molecule in the DFT code, with a search for lower electronic states, 2 runs (2 to 5 atoms): 35 to 38 s each on 8 vCPUs (AMD EPYC).", "rev-vdW-DF2 single points on 9 structures in the DFT code, with a search for lower electronic states (183 atoms): 1,091 s on 16 vCPUs (Intel Xeon).", "optB88-vdW single points on 9 structures in the DFT code, with a search for lower electronic states (183 atoms): 675 s on 16 vCPUs (Intel Xeon).", "HSE06-D3(BJ) single points on 9 structures in the DFT code, with a search for lower electronic states (183 atoms): 10,499 s on 16 vCPUs (Intel Xeon).", "ωB97M-V single points on 9 structures in the DFT code, with a search for lower electronic states (183 atoms): 15,842 s on 16 vCPUs (AMD EPYC).", "r²SCAN+rVV10 force constants by finite differences in the DFT code, 2 runs (178 to 183 atoms): 996 to 1,212 s each on 16 vCPUs (Intel Xeon).", "r²SCAN+rVV10 force constants by finite differences in the DFT code (5 atoms): 143 s on 8 vCPUs (AMD EPYC).", "rev-vdW-DF2 single points on 5 structures in the DFT code, with a search for lower electronic states (170 atoms): 568 s on 16 vCPUs (Intel Xeon).", "optB88-vdW single points on 5 structures in the DFT code, with a search for lower electronic states (170 atoms): 292 s on 16 vCPUs (AMD EPYC).", "HSE06-D3(BJ) single points on 5 structures in the DFT code, with a search for lower electronic states (170 atoms): 3,112 s on 16 vCPUs (Intel Xeon)."]}